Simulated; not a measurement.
{"formula": "ErMn12", "space_group": "I-4m2", "property": "pair of antisites", "of": {"defect": "Er and Mn on each other's sites", "charge": 0}, "method": {"name": "r²SCAN supercell, relaxed in a fixed cell", "program": "our DFT code", "known_error": "It wasn't checked against measurement; in our tests larger cells changed it by up to 0.52 eV, and may change it by more where the two atoms aren't neighbours or leave their sites."}, "notes": ["Two nearby atoms of unlike elements, from among Er and Mn, were exchanged in an antiferromagnetic supercell of 52 atoms that repeats every 10.1 Å, and all atoms were relaxed in the fixed cell.", "An element's sites are numbered in the order in which the structure lists them.", "The remaining notes are on the crystal's structure and ground state.", "Er is calculated as trivalent, with its 4f electrons held in the core, so their moment and levels are left out. Its PAW file is pslibrary's, regenerated with an added f projector that was set by agreement with VASP.", "A non-collinear magnetic order, of which none was calculated, may be lower.", "r²SCAN can give a metal moments that are too large, or that the real one lacks, and can choose the wrong order.", "r²SCAN's large moments on Mn made several metals' volumes over 5% too large in our tests."], "caution": "The crystal's structure or ground state is in some doubt; see the notes after the results.", "values": {"energy_to_exchange_two_nearby_atoms_eV": 2.59}, "structure": {"cell": {"a": 9.032, "c": 5.027}, "sites": [["Er", "2a", 0, 0, 0], ["Mn", "8h", 0.2464, 0.7464, 0.25], ["Mn", "8i", 0.2227, 0, 0.5275], ["Mn", "8i", 0.3515, 0, 0.0357]], "relaxed_in": "r²SCAN", "starting_structure": "a measured one from the Crystallography Open Database"}, "ground_state": {"method": "r²SCAN", "program": "our DFT code", "energy_above_hull_meV_per_atom": 16, "magnetic_order_without_4f_moments": "antiferromagnetic", "kind_of_order_is_decided_in_this_method": false}, "notes_on_the_results": {"notes": ["The cheapest pair is Er–Mn3 (3.18 Å), whose exchange takes 2.59 eV.", "The mean distance to the atoms that were nearest to each site goes from 3.30 to 3.30 Å with Mn on Er's site (19 Mn and 1 Er, which end at 2.97 to 3.68 Å) and from 2.79 to 2.91 Å with Er on Mn3's site (11 Mn, which end at 2.80 to 3.01 Å). Those atoms are each site's nearest before the swap, and needn't be so afterwards.", "The exchanged atoms' moments: Mn +4.4 μB, against +3.8 on its own site. Each is counted in a sphere whose size follows the atom's shortest bond, so part of a change can come from that. It has a net moment of 0.94 μB.", "A learned potential (PET-OMat) finds the crystal itself ready to distort, which may be its own error, so DFT started from the undistorted crystal. Other minima weren't looked for, and one may be lower. Also relaxed: Er–Mn2 (3.11 Å), 0.39 eV higher; Er–Mn2 (3.33 Å), 0.41 eV higher; Er–Mn1 (3.43 Å), 1.36 eV higher. That comparison is only on the relaxation's coarser k-points.", "The remaining notes are on the crystal's structure and ground state.", "Its volume ends 19% larger than in the measured structure from which it began, which is beyond the usual error.", "The crystal's relaxation began in space group I4/mmm with 13 atoms in the primitive cell, and didn't keep that symmetry.", "The magnetic order is undecided, since the runs disagree on how the lowest states rank.", "Against the structure on which the magnetic orders were first compared, the lowest one's relaxation strains the crystal by up to 1.9% and shifts atoms by up to 0.18 Å."]}, "run_times": {"this_property": ["The learned potential PET-OMat, relaxations of a supercell with an antisite pair (52 atoms, 4 defect positions): 63 s on 16 vCPUs (AMD EPYC).", "Our DFT code, r²SCAN relaxation in a fixed cell, 5 runs (52 atoms, 3×3×3 k-mesh, spin-polarised): from 3.3 min (5 steps) to 9.8 min (9 steps) on 16 vCPUs (Intel Xeon), summing to 31 min.", "Our DFT code, r²SCAN single point, 6 runs (spin-polarised): from 2.0 min (52 atoms, 3×3×3 k-mesh) to 14 min (52 atoms, 192 k-points) on 16 vCPUs (Intel Xeon), summing to 26 min.", "Our DFT code, r²SCAN single point (26 atoms, 54 k-points, spin-polarised): 74 s on 4 vCPUs (Intel Xeon).", "Together these used 15 vCPU-hours.", "Its runs, timed or not, include those on the perfect crystal."]}}